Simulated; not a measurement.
{"formula": "SrMgAl2", "space_group": "Cmcm", "property": "orbital make-up of the electronic states", "method": {"name": "r²SCAN, with Löwdin's projections of the states", "program": "our DFT code", "known_error": "In our tests on 61 crystals, our DFT code and VASP agreed within 0.05 eV on a centre and 1 point on a share nine times in ten, but another choice of orbitals often changes a share by 10 to 60% of itself, and typically moves a centre by 0.1 eV, or by 0.3 for an early metal's d and 0.7 for a metal's p."}, "notes": ["Our DFT code projects the states on free atoms' orbitals, made orthogonal by Löwdin's method, and our own script averages over energy, so counts and shares are approximate.", "A shell's centre is the mean energy of the middle 80% of its filled states, over all its element's atoms, and its marks are the means around their 10% and 90% points. Its count includes its share of the bonds, so a formally empty shell has one too.", "Energies are from the Fermi level, and states are counted down to −17 eV. A shell may have gaps between its marks, so its centre is a mean and needn't be a level. Weight in a distant band can pull a mark far out, and the centre too.", "Densities of states are of both spins, and are converged to about 5%, except beside narrow peaks and in dips. Those at the Fermi level are averaged over about 0.1 eV, so beside a steep edge they take in its tail.", "The rest of the states lies in shells that aren't named, such as most elements' outer s, or in no orbital, as between the atoms. Most metals' empty p shells aren't projected on, so their neighbours' counts and shares take in part of that weight.", "The empty d shell of Sr is projected on for the shares, and not for the counts.", "The d shell of Sr is wide enough to take in part of the neighbours' states, so its weight at the Fermi level can be too high."], "structure": {"cell": {"a": 5.019, "b": 11.276, "c": 7.071}, "sites": [["Sr", "4c", 0, 0.1006, 0.25], ["Mg", "4c", 0, 0.7964, 0.25], ["Al", "8f", 0, 0.3885, 0.0622]], "relaxed_in": "r²SCAN", "starting_structure": "a calculated one from the Alexandria database"}, "values": {"filled_shells": {"Al 3p": {"electrons_per_atom": 2.9, "centre_eV": -2.14, "lower_mark_eV": -5.1, "upper_mark_eV": -0.5}}, "states_at_the_fermi_level_per_eV_per_atom": 0.39, "mean_states_per_eV_per_atom_in_ranges_from_the_fermi_level": {"−1.5 to 0 eV": 0.5, "−0.3 to 0 eV": 0.39, "0 to 0.3 eV": 0.39, "0 to 1.5 eV": 0.43}, "shares_at_the_fermi_level_percent": {"Al 3p": 51, "Sr 4d": 34, "the rest": 15}, "states_at_the_fermi_level_per_eV_per_atom_of_its_element": {"Sr 4d": 0.53, "Al 3p": 0.4}}, "ground_state": {"method": "r²SCAN", "program": "our DFT code", "energy_above_hull_meV_per_atom": 74, "magnetic_order": "none"}, "notes_on_the_results": {"notes": ["Within 1.5 eV of the Fermi level the density of states, per eV and atom and averaged over about 0.1 eV, is highest (0.64) at the lower end of that range. Within 1.5 eV of the Fermi level it is lowest (0.32) at +1.00 eV."]}, "run_times": {"this_property": ["Our DFT code, r²SCAN single point with density of states, 2 runs (8 atoms, 320 k-points, 1,960-point k-mesh for the density of states): 15 to 27 s each on 16 vCPUs (AMD EPYC).", "Of these, the runs added for the analysis of the shells (methods run: r²SCAN) used 4.0 vCPU-minutes.", "Of these, the runs added for the analysis of the Fermi level (methods run: r²SCAN) used 7.2 vCPU-minutes.", "A calculation may also rest on runs that weren't added for it."]}}